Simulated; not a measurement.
{"formula": "Co3SnC", "space_group": "Pm-3m", "property": "plasma frequency and Fermi velocity", "method": {"name": "r²SCAN", "program": "The DFT code and BoltzTraP2 26.3.1", "known_error": "In our tests on 28 metals, its plasma frequencies missed the measured ones by 13% in the median and were mostly too high, most of all in the magnets Fe and FeSn, at 1.7 and 2.6 times the measured."}, "notes": ["BoltzTraP2 interpolated the bands from 819 irreducible k-points. The sums over the Fermi surface are at 300 K, without spin–orbit coupling. The plasma frequency is Drude's, unscreened. All electrons are taken to have one mean free path λ, which isn't calculated. Correlations that make electrons heavier are left out.", "These are the figures of the magnetic order that is given, and can change much with that order.", "The remaining notes are on the crystal's structure and ground state.", "r²SCAN puts the magnetic metals Cr, Fe and Co too low in energy beside many of their compounds, so one that has been made can seem unstable, most of all where that element is among its competing phases. r²SCAN puts grey tin, the reference for Sn, about 0.1 eV per atom too far below white tin, the metal (against the real difference in Mehl et al., arXiv:2010.07168). So a metal's formation energy can be about 0.1 eV too high for each Sn atom, as our fit to measured intermetallics also finds, with a wide scatter. That changes its energy above the hull only where elemental Sn is a competing phase.", "r²SCAN can give a metal moments that are too large, or that the real one lacks, and can choose the wrong order."], "structure": {"cell": {"a": 3.825}, "sites": [["Co", "3c", 0, 0.5, 0.5], ["Sn", "1a", 0, 0, 0], ["C", "1b", 0.5, 0.5, 0.5]], "relaxed_in": "r²SCAN", "starting_structure": "a calculated one from the Materials Project"}, "values": {"plasma_frequency_eV": 2.6, "rms_fermi_velocity_1e5_m_per_s": 3.0, "resistivity_times_mean_free_path_1e-16_ohm_m2": 23.0, "spin_polarisation_of_current_percent": 7}, "ground_state": {"method": "r²SCAN", "program": "dft", "energy_above_hull_meV_per_atom": 148, "magnetic_order": "ferromagnetic"}, "notes_on_the_results": {"notes": ["The mean plasma frequency is 1.90 eV for the majority spin and 1.78 eV for the minority spin, which add in squares. In these sums the two spins have 0.09 and 0.23 states per eV and atom, with root-mean-square velocities of 4.13 and 2.42 × 10⁵ m/s. With one relaxation time, the current's spin polarisation is 7%, in favour of the majority spin."]}, "run_times": {"this_property": ["r²SCAN single point with band energies, 6 runs (5 atoms, 1,458 k-points, spin-polarised): from 10 s (bands at 60 k-points) to 19 s (bands at 320 k-points) on 4 vCPUs (AMD EPYC), summing to 86 s.", "r²SCAN single point with band energies (5 atoms, 1,458 k-points, bands at 819 k-points, spin-polarised): 11 s on 16 vCPUs (AMD EPYC).", "BoltzTraP2, band interpolation and Boltzmann transport, 4 runs (5 atoms, 6 bands): from 5 s (60 irreducible k-points) to 13 s (819 irreducible k-points) on 4 vCPUs, summing to 30 s.", "Together these used 11 vCPU-minutes."]}}